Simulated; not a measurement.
{"formula": "SrPdBN", "space_group": "P4/nmm", "property": "plasma frequency and Fermi velocity", "method": {"name": "r²SCAN", "program": "The DFT code and BoltzTraP2 26.3.1", "known_error": "In our tests on 28 metals, its plasma frequencies missed the measured ones by 13% in the median and were mostly too high, most of all in the magnets Fe and FeSn, at 1.7 and 2.6 times the measured."}, "notes": ["BoltzTraP2 interpolated the bands from 405 irreducible k-points. The sums over the Fermi surface are at 300 K, without spin–orbit coupling. The plasma frequency is Drude's, unscreened. All electrons are taken to have one mean free path λ, which isn't calculated. Correlations that make electrons heavier are left out."], "caution": "Some of these results are doubtful; see the notes after them.", "values": {"plasma_frequency_eV": 0.73, "rms_fermi_velocity_1e5_m_per_s": 2.53, "resistivity_times_mean_free_path_1e-16_ohm_m2": 248, "lowest_plasma_frequency_eV": 0.6, "highest_plasma_frequency_eV": 0.78, "resistivity_times_mean_free_path_along_best_axis_1e-16_ohm_m2": 217, "resistivity_times_mean_free_path_along_worst_axis_1e-16_ohm_m2": 345}, "structure": {"origin_choice": 2, "cell": {"a": 3.892, "c": 7.822}, "sites": [["Sr", "2c", 0.25, 0.25, 0.3333], ["Pd", "2a", 0.75, 0.25, 0], ["B", "2c", 0.25, 0.25, 0.8415], ["N", "2c", 0.25, 0.25, 0.6677]], "relaxed_in": "r²SCAN", "starting_structure": "a calculated one from the Alexandria database"}, "ground_state": {"method": "r²SCAN", "program": "dft", "energy_above_hull_meV_per_atom": 17, "magnetic_order": "none"}, "notes_on_the_results": {"notes": ["The plasma frequency is 0.78 eV in the ab plane and 0.60 along c, with a root mean square of 0.73. On their own k-mesh, these sums have 0.047 states per eV and atom at the Fermi level.", "The resistivity times λ is 217 × 10⁻¹⁶ Ω m² in the ab plane and 345 along c, with a harmonic mean of 248.", "In this method it has few carriers, whose number rests on a slight overlap of the bands, so these figures are only rough.", "The remaining notes are on the crystal's structure and ground state.", "The ground state's bands, in r²SCAN, touch or overlap only slightly, and that functional can close a real gap."]}, "run_times": {"this_property": ["r²SCAN single point with band energies, 2 runs (8 atoms, 384 k-points): 12 s (bands at 175 k-points) and 13 s (bands at 72 k-points) on 4 vCPUs (AMD EPYC).", "r²SCAN single point with band energies, 3 runs (8 atoms, 384 k-points): from 7 s (bands at 405 k-points) to 8 s (bands at 320 k-points) on 16 vCPUs (AMD EPYC), summing to 23 s.", "BoltzTraP2, band interpolation and Boltzmann transport, 3 runs (8 atoms, 3 bands): from 3 s (72 irreducible k-points) to 4 s (405 irreducible k-points) on 4 vCPUs (AMD EPYC), summing to 10 s.", "Together these used 8.5 vCPU-minutes."]}}